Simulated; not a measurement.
{"formula": "Zn3InSb3", "space_group": "R-3", "property": "relaxed structure and formation energy", "method": {"name": "r²SCAN+rVV10", "program": "dft"}, "notes": ["A learned potential took the relaxation's first steps, and DFT finished it. No distortion of lower symmetry was looked for, except any that an order of spins or orbitals brings, so the crystal may be unstable against one.", "The values with spin–orbit coupling rest on a further run, with no atom moved. All the others leave it out.", "The hull is built from a list of measured and predicted phases of these elements, in the same method. Most of those were relaxed by a learned potential and then loosely by DFT, which in a few left the potential's cell as it was.", "The states at the Fermi level are averaged over about 0.1 eV.", "The formation energy is relative to hcp Zn, fcc In and rhombohedral Sb.", "Our list of phases has no other structure of this formula, so none was compared."], "values": {"formation_energy_eV_per_atom": 0.002, "energy_above_hull_meV_per_atom": 91, "cohesive_energy_eV_per_atom": 2.3, "band_gap_eV": 0.0, "states_at_fermi_level_per_eV_per_atom": 0.31, "unenhanced_sommerfeld_coefficient_mJ_per_K2_per_mol_of_atoms": 0.73, "density_g_per_cm3": 6.4, "volume_Å3_per_atom": 25.08, "magnetic_order": "none", "formation_energy_with_spin_orbit_eV_per_atom": 0.0, "band_gap_with_spin_orbit_eV": 0.0, "states_at_fermi_level_with_spin_orbit_per_eV_per_atom": 0.31, "dimensions_of_bonding": 3, "is_polar": false, "nearest_neighbours_Å": {"Zn–Sb": 2.69, "In–Sb": 3.07}, "neighbours": {"Zn": "4 Sb (1 at 2.69, 2 at 2.71 and 1 at 2.72 Å) and 3 Zn (2 at 2.88 and 1 at 3.04 Å)", "In": "6 Sb at 3.07 Å [octahedron]", "Sb": "4 Zn (1 at 2.69, 2 at 2.71 and 1 at 2.72 Å) and 2 In at 3.07 Å"}, "shortest_distances_of_other_pairs_Å": {"Zn–In": 3.75}, "lowest_mixture_of_other_formulas": [{"formula": "ZnSb", "space_group": "Pbca", "share_of_atoms": 0.571, "formation_energy_eV_per_atom": -0.055, "structure_is_from": "the Materials Project"}, {"formula": "InSb", "space_group": "F-43m", "share_of_atoms": 0.286, "formation_energy_eV_per_atom": -0.201, "structure_is_from": "the Materials Project"}, {"formula": "Zn", "share_of_atoms": 0.143}], "energy_above_that_mixture_meV_per_atom": 91}, "structure": {"cell": {"a": 7.374, "c": 22.374}, "sites": [["Zn", "18f", 0.0047, 0.327, 0.4643], ["In", "6c", 0, 0, 0.3356], ["Sb", "18f", 0.0034, 0.3429, 0.5858]], "relaxed_in": "r²SCAN+rVV10", "before_relaxation": {"source": "a calculated one from the Alexandria database", "space_group": "R-3", "cell": {"a": 7.476, "c": 23.047}, "sites": [["Zn", "18f", 0.0045, 0.3267, 0.4648], ["In", "6c", 0, 0, 0.337], ["Sb", "18f", 0.0024, 0.3423, 0.5849]]}}, "notes_on_the_results": {"notes": ["No lower state came from starting with parallel spins."], "on_the_method": {"known_error": "On compounds with a large volume per atom in our tests, it missed measured formation enthalpies by 0.06 eV per atom and volumes by 1.7% on average. Its competing phases and elements may have used any of our builds. Put on one zero, their energies agreed within 0.13 meV per atom in nine of ten, but about one magnetic run in fifty ended in another state."}}, "run_times": {"relaxation_and_ground_state": ["The learned potential PET-MAD, first guess at the structure, which DFT may not use (14 atoms): 14 s on 4 vCPUs (AMD EPYC).", "r²SCAN+rVV10 single point, 2 runs (14 atoms): 20 s (100 k-points, light settings) and 22 s (25 k-points, spin-polarised) on 4 vCPUs (Intel Xeon).", "r²SCAN+rVV10 single point, 3 runs (14 atoms): from 6 s to 14 s (both of those: 100 k-points, spin-polarised, light settings) on 16 vCPUs, summing to 30 s.", "r²SCAN+rVV10 relaxation (14 atoms, 100 k-points, 6 steps): 11 s on 16 vCPUs (AMD EPYC).", "r²SCAN+rVV10 single point with band energies (14 atoms, 162 k-points, bands at 138 k-points): 53 s on 16 vCPUs (Intel Xeon).", "r²SCAN+rVV10 single point with density of states (14 atoms, 4×4×4 k-mesh, 8×8×8 k-mesh for the density of states): 8 s on 16 vCPUs (AMD EPYC).", "r²SCAN+rVV10+SOC single point with density of states (14 atoms, 4×4×4 k-mesh, 8×8×8 k-mesh for the density of states): 30 s on 16 vCPUs (AMD EPYC).", "Together these used 39 vCPU-minutes."]}}